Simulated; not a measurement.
{"material": "amorphous SiO₂/largely crystalline HfO₂ with an oxide layer of 75% Pb and 25% Th", "family": "dipole layers between amorphous silica and largely crystalline hafnia", "design": {"dopant": "Pb", "codopant": "Th", "share": 25}, "added_cations_1e14_per_cm2": {"Pb": 5.44, "Th": 1.81}, "method": "Learned potentials made this structure. NEP89 quenched the two films, and PET-MAD relaxed them, and then, with every mass set to 25 u, melted the middle of the stack at 5000 K, held it at 3200 K for 4.5 ps, cooled it to 1400 K in 9 ps and then to 100 K, and relaxed it. r²SCAN at 500 eV (PAW, Γ point, dipole correction) then relaxed it for up to 12 steps, towards 0.12 eV/Å. Atoms tagged 0 stayed where the potentials put them, and those tagged 2 moved as one body. The undoped stacks' and crystalline oxides' values were calculated beforehand in the DFT code, with the same PAW files. A threshold shift is the vacuum step of a blank, which is the same stack with a layer of HfO₂, less this stack's.", "check_against_measurements": "This method missed its check: for six elements, differences between mean shifts were 0.32 V off, where 0.25 was allowed and predicting no change gives 0.44. That supports a large change's direction, and not its size. The other quantities are unchecked. No measured shift was compared for Pb. No measured shift was compared for Th.", "limits": "There is no silicon channel, gate metal or fixed charge, and the layer was put at the interface by hand. The potentials have no explicit long-range electrostatics. PET-MAD's energies favour large dipoles more than r²SCAN's do, so it probably exaggerates differences between layers. The slab's free faces can set its gap. The melt's height is fixed by an assumed volume for each oxide, which the added thickness mostly repeats.", "note": "This is one small glass. Its step scatters from glass to glass by 0.6 to 1.2 V, depending on the layer, so only the mean of many is a prediction. A state's shares are as the DFT code divides it among the atoms, and another division would give other shares.", "zero_of_the_shifts": "The blank only adds HfO₂ to HfO₂, which should shift nothing, yet its vacuum step lies 0.26 ± 0.05 V from that of the stack with no layer, for an unknown cause. So the zero of these shifts is unsure by about that much, and those from the blank were mostly more negative than the measured ones.", "threshold_shift_of_all_cells_V": {"mean": -0.705, "standard_error": 0.078, "cells": 128, "mean_from_the_stack_with_no_layer": -0.44}, "r2SCAN": {"vacuum_step_hafnia_less_silica_eV": -1.062, "slab_gap_eV": 3.547, "highest_filled_state_shares": {"Si": 0.0, "O": 0.85, "Hf": 0.03, "Pb": 0.12, "Th": 0.01}, "lowest_empty_state_shares": {"Si": 0.05, "O": 0.44, "Hf": 0.0, "Pb": 0.51, "Th": 0.0}, "threshold_shift_V": -0.733, "largest_force_left_eV_per_angstrom": 0.092, "dopants": {"Pb": {"effective_coordination_number": 3.3, "oxygen_bond_angstrom": 2.343, "share_of_its_oxygens_on_Si": 0.8, "share_of_its_oxygens_on_Hf": 0.35}, "Th": {"effective_coordination_number": 6.25, "oxygen_bond_angstrom": 2.35, "share_of_its_oxygens_on_Si": 0.29, "share_of_its_oxygens_on_Hf": 0.71}}, "Si_O_Si_bridges": 41, "oxygens_on_one_Si": 15, "O_O_bonds": 0}, "structure_from_the_learned_potentials": {"cell_angstrom": [10.5, 10.5, 30.0], "elements": "Si O O Si O O Si O O O O O O O O O O O Si Si O Si O O O O Si Si O O Si O O Si Si O Si O Si Si O O O O Si Si O O O O O O O Si Si O O O Si Si Si O O Si O O O Si O O O Si O O O O Hf O O O O Hf O O O O Hf O O O O O O Hf O Hf O O Hf O O O O Hf Hf Hf Hf Hf O Hf Hf Hf Hf O Hf Hf Hf O Hf O O O O Hf O Hf O O O O O O O O O O Hf O O Hf O Hf O O Pb Pb Pb Pb O Pb Pb O O O Th O O O Th O O O", "tags": "001001101000110110010000100110111011001001111000011011011100100101110101111211211112112222121222212212221121211121221122111221112212122211222112111111111111111111", "positions_angstrom": [[9.808, 4.388, 6.225], [6.827, 3.411, 8.018], [7.318, 6.403, 11.745], [0.954, 9.727, 6.672], [6.502, 7.398, 5.676], [5.098, 6.937, 10.026], [2.89, 4.492, 9.424], [2.878, 5.903, 8.58], [8.14, 7.8, 9.964], [0.759, 0.532, 5.686], [5.803, 4.938, 6.228], [9.678, 7.114, 7.68], [4.778, 6.07, 12.424], [4.496, 1.254, 11.908], [9.866, 4.404, 7.839], [3.132, 8.423, 9.324], [8.928, 3.319, 16.74], [4.779, 7.23, 7.513], [6.358, 0.833, 6.66], [4.792, 1.716, 17.302], [8.28, 4.0, 5.83], [10.03, 7.358, 6.117], [0.396, 3.266, 5.732], [7.738, 0.859, 7.559], [6.158, 4.586, 10.445], [0.888, 8.255, 5.991], [6.811, 3.658, 6.422], [9.994, 9.74, 11.029], [2.865, 9.87, 11.515], [4.859, 0.7, 7.376], [10.201, 4.455, 9.447], [2.439, 7.278, 11.556], [6.923, 0.163, 11.769], [3.263, 0.778, 7.81], [5.831, 3.436, 9.321], [3.202, 4.791, 10.982], [3.914, 7.117, 8.856], [10.159, 9.804, 7.694], [6.099, 1.536, 11.723], [6.037, 6.415, 6.871], [4.265, 3.652, 8.837], [10.173, 9.032, 17.098], [6.156, 2.066, 10.131], [1.328, 4.077, 9.383], [3.134, 5.917, 12.158], [0.844, 1.93, 6.537], [7.196, 6.24, 8.03], [6.655, 10.052, 5.679], [10.175, 5.834, 5.55], [2.151, 2.062, 11.223], [9.707, 5.92, 10.139], [2.39, 1.992, 7.1], [0.763, 9.042, 10.237], [3.179, 0.893, 11.021], [7.415, 8.677, 6.073], [10.454, 0.189, 12.23], [2.377, 9.242, 16.856], [3.423, 0.808, 9.408], [9.21, 0.554, 8.206], [8.287, 7.394, 8.448], [10.35, 3.123, 15.891], [6.299, 2.237, 5.815], [8.869, 8.301, 5.429], [2.256, 8.632, 10.685], [10.222, 1.77, 7.737], [9.476, 3.37, 10.405], [4.317, 0.655, 18.52], [5.832, 6.019, 11.162], [7.6, 8.695, 7.716], [9.097, 0.087, 9.814], [2.43, 9.941, 7.34], [8.941, 6.922, 11.331], [2.756, 6.19, 17.056], [9.777, 5.574, 20.954], [6.021, 2.755, 20.331], [6.282, 9.101, 24.56], [4.589, 1.434, 20.482], [6.4, 5.408, 20.927], [2.784, 9.104, 24.562], [0.607, 5.888, 18.665], [8.078, 5.623, 18.743], [7.967, 6.76, 20.433], [8.298, 0.344, 18.687], [4.528, 6.698, 22.557], [8.333, 3.161, 19.418], [1.268, 8.348, 19.16], [4.527, 2.7, 24.134], [9.78, 6.662, 24.519], [1.03, 9.423, 22.748], [2.78, 3.849, 24.571], [5.984, 4.875, 17.004], [6.278, 1.407, 24.504], [9.788, 0.574, 20.834], [2.781, 0.038, 23.028], [1.023, 1.452, 22.549], [6.282, 0.038, 23.032], [4.526, 1.448, 22.548], [2.815, 0.141, 20.842], [9.782, 0.042, 23.034], [9.782, 9.106, 24.566], [2.629, 5.895, 20.774], [4.531, 9.421, 22.742], [8.031, 1.451, 22.552], [4.532, 7.954, 24.138], [1.203, 1.652, 20.44], [7.84, 1.453, 20.35], [1.028, 2.7, 24.139], [0.439, 5.998, 14.224], [6.275, 3.849, 24.561], [0.796, 6.823, 20.462], [6.474, 4.232, 18.824], [9.958, 9.691, 18.961], [8.033, 7.954, 24.139], [6.392, 7.859, 20.173], [6.279, 5.289, 23.037], [2.779, 5.29, 23.044], [4.729, 6.759, 20.421], [6.23, 2.312, 17.827], [1.031, 7.956, 24.143], [9.778, 1.41, 24.509], [3.659, 2.854, 17.218], [9.493, 8.131, 20.198], [0.522, 3.311, 19.63], [9.78, 5.292, 23.045], [8.034, 6.7, 22.556], [9.696, 4.305, 18.429], [9.346, 8.463, 11.812], [6.263, 0.264, 20.929], [8.031, 4.174, 22.751], [8.034, 9.423, 22.746], [4.648, 5.226, 19.137], [2.781, 6.661, 24.515], [10.316, 6.116, 16.136], [2.776, 1.407, 24.499], [1.03, 4.176, 22.756], [6.284, 6.658, 24.509], [1.055, 7.358, 17.036], [3.952, 8.112, 19.193], [4.526, 4.171, 22.746], [8.029, 2.703, 24.138], [9.778, 3.851, 24.571], [2.839, 9.638, 18.74], [5.085, 1.03, 15.881], [1.026, 6.703, 22.561], [7.78, 1.222, 16.545], [4.941, 6.696, 16.671], [0.37, 2.348, 12.279], [4.064, 2.376, 14.359], [1.083, 0.464, 18.829], [6.463, 9.601, 9.967], [8.225, 4.02, 12.41], [2.989, 2.691, 20.225], [2.267, 5.48, 13.421], [6.497, 2.599, 12.84], [1.078, 10.106, 15.096], [10.422, 1.534, 15.565], [2.496, 0.834, 14.269], [9.656, 6.192, 12.698], [2.58, 4.35, 18.527], [0.839, 3.659, 17.07], [1.174, 7.826, 14.881], [10.456, 4.003, 14.534]]}, "structure_after_r2SCAN": {"cell_angstrom": [10.5, 10.5, 30.0], "elements": "Si O O Si O O Si O O O O O O O O O O O Si Si O Si O O O O Si Si O O Si O O Si Si O Si O Si Si O O O O Si Si O O O O O O O Si Si O O O Si Si Si O O Si O O O Si O O O Si O O O O Hf O O O O Hf O O O O Hf O O O O O O Hf O Hf O O Hf O O O O Hf Hf Hf Hf Hf O Hf Hf Hf Hf O Hf Hf Hf O Hf O O O O Hf O Hf O O O O O O O O O O Hf O O Hf O Hf O O Pb Pb Pb Pb O Pb Pb O O O Th O O O Th O O O", "tags": "001001101000110110010000100110111011001001111000011011011100100101110101111211211112112222121222212212221121211121221122111221112212122211222112111111111111111111", "positions_angstrom": [[9.808, 4.388, 6.225], [6.827, 3.411, 8.018], [7.248, 6.495, 11.718], [0.954, 9.727, 6.672], [6.502, 7.398, 5.676], [5.08, 6.955, 10.024], [2.862, 4.494, 9.43], [2.878, 5.903, 8.58], [8.022, 7.903, 9.928], [0.759, 0.532, 5.686], [5.803, 4.938, 6.228], [9.678, 7.114, 7.68], [4.744, 6.111, 12.42], [4.431, 1.404, 11.868], [9.866, 4.404, 7.839], [3.116, 8.421, 9.322], [8.692, 3.64, 16.278], [4.779, 7.23, 7.513], [6.358, 0.833, 6.66], [4.582, 2.094, 16.769], [8.28, 4.0, 5.83], [10.03, 7.358, 6.117], [0.396, 3.266, 5.732], [7.738, 0.859, 7.559], [6.116, 4.592, 10.461], [0.888, 8.255, 5.991], [6.811, 3.658, 6.422], [9.956, 9.808, 11.02], [2.883, 9.9, 11.519], [4.859, 0.7, 7.376], [10.122, 4.547, 9.438], [2.411, 7.308, 11.545], [6.685, -0.015, 11.656], [3.263, 0.778, 7.81], [5.832, 3.434, 9.328], [3.202, 4.804, 10.984], [3.914, 7.117, 8.856], [10.159, 9.804, 7.694], [6.078, 1.47, 11.682], [6.037, 6.415, 6.871], [4.265, 3.652, 8.837], [9.961, 9.412, 16.556], [6.167, 2.054, 10.109], [1.263, 4.204, 9.443], [3.115, 5.951, 12.139], [0.844, 1.93, 6.537], [7.196, 6.24, 8.03], [6.655, 10.052, 5.679], [10.175, 5.834, 5.55], [2.082, 2.04, 10.872], [9.54, 6.054, 9.973], [2.39, 1.992, 7.1], [0.754, 9.103, 10.272], [3.172, 0.916, 10.958], [7.415, 8.677, 6.073], [10.411, 0.24, 12.253], [2.179, 9.617, 16.336], [3.542, 0.697, 9.387], [9.21, 0.554, 8.206], [8.287, 7.394, 8.448], [10.124, 3.327, 15.529], [6.299, 2.237, 5.815], [8.869, 8.301, 5.429], [2.248, 8.668, 10.681], [10.222, 1.77, 7.737], [9.357, 3.508, 10.386], [4.105, 1.065, 17.995], [5.801, 6.034, 11.164], [7.6, 8.695, 7.716], [9.126, 0.166, 9.817], [2.43, 9.941, 7.34], [8.82, 7.034, 11.236], [2.517, 6.554, 16.517], [9.534, 6.026, 20.4], [5.754, 3.188, 19.686], [6.045, 9.56, 24.0], [4.355, 1.866, 19.939], [6.159, 5.849, 20.373], [2.546, 9.563, 24.002], [0.452, 6.277, 18.191], [7.853, 6.056, 18.172], [7.721, 7.191, 19.87], [8.073, 0.768, 18.117], [4.291, 7.157, 21.998], [8.092, 3.61, 18.878], [1.04, 8.778, 18.631], [4.29, 3.16, 23.574], [9.543, 7.121, 23.959], [0.793, 9.882, 22.189], [2.543, 4.308, 24.012], [5.804, 5.275, 16.363], [6.041, 1.867, 23.945], [9.551, 0.997, 20.27], [2.544, 0.497, 22.469], [0.785, 1.912, 21.989], [6.045, 0.498, 22.472], [4.289, 1.907, 21.988], [2.58, 0.571, 20.289], [9.544, 0.501, 22.475], [9.545, 9.565, 24.007], [2.42, 6.317, 20.237], [4.294, 9.88, 22.183], [7.794, 1.911, 21.993], [4.295, 8.414, 23.579], [0.949, 2.081, 19.885], [7.606, 1.891, 19.767], [0.791, 3.159, 23.579], [0.36, 6.161, 13.998], [6.038, 4.308, 24.002], [0.563, 7.264, 19.936], [6.265, 4.653, 18.179], [9.722, 10.129, 18.407], [7.796, 8.414, 23.579], [6.154, 8.291, 19.595], [6.041, 5.748, 22.478], [2.542, 5.749, 22.484], [4.506, 7.183, 19.866], [6.036, 2.706, 17.21], [0.794, 8.416, 23.584], [9.541, 1.869, 23.95], [3.48, 3.263, 16.679], [9.258, 8.557, 19.622], [0.263, 3.749, 19.158], [9.543, 5.751, 22.485], [7.796, 7.16, 21.997], [9.475, 4.746, 17.901], [9.255, 8.554, 11.764], [6.033, 0.719, 20.371], [7.794, 4.634, 22.192], [7.797, 9.882, 22.186], [4.457, 5.711, 18.497], [2.544, 7.12, 23.955], [10.086, 6.344, 15.832], [2.539, 1.866, 23.94], [0.792, 4.635, 22.197], [6.046, 7.118, 23.95], [0.846, 7.73, 16.605], [3.694, 8.542, 18.674], [4.289, 4.631, 22.187], [7.791, 3.162, 23.579], [9.541, 4.31, 24.011], [2.615, 10.07, 18.212], [4.795, 1.336, 15.375], [0.789, 7.162, 22.001], [7.51, 1.52, 15.919], [4.72, 7.097, 16.155], [0.496, 2.464, 12.21], [3.852, 2.805, 13.955], [0.853, 0.885, 18.272], [6.211, 9.551, 9.803], [8.214, 4.063, 12.397], [2.746, 3.111, 19.662], [2.243, 5.524, 13.398], [6.64, 2.434, 12.807], [0.822, 10.393, 14.633], [10.094, 1.739, 15.222], [2.087, 1.451, 13.835], [9.626, 6.255, 12.478], [2.375, 4.753, 18.022], [0.644, 3.909, 16.641], [0.942, 8.068, 14.488], [10.28, 4.175, 14.162]]}, "run_times": ["melt and quench of 2 cells with the learned potential PET-MAD, 64 runs (162 atoms): 2,107 to 6,017 s each on 4 vCPUs (AMD EPYC, Intel Xeon).", "r²SCAN relaxation, 128 runs (162 atoms): 150 to 1,161 s each on 16 vCPUs (AMD EPYC, Intel Xeon).", "HSE06 single point, 4 runs (162 atoms): 513 to 1,019 s each on 16 vCPUs (AMD EPYC, Intel Xeon)."]}